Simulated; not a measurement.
{"formula": "C7H4OBr2", "space_group": "P2_1/m", "property": "orbital make-up of the electronic states", "method": {"name": "r²SCAN+rVV10, with Löwdin's projections of the states", "program": "our DFT code", "known_error": "In our tests on 61 crystals, our DFT code and VASP agreed within 0.05 eV on a centre and 1 point on a share nine times in ten, but another choice of orbitals often changes a share by 10 to 60% of itself, and typically moves a centre by 0.1 eV, or by 0.3 for an early metal's d and 0.7 for a metal's p."}, "notes": ["Our DFT code projects the states on free atoms' orbitals, made orthogonal by Löwdin's method, and our own script averages over energy, so counts and shares are approximate.", "A shell's centre is the mean energy of the middle 80% of its filled states, over all its element's atoms, and its marks are the means around their 10% and 90% points. Its count includes its share of the bonds, so a formally empty shell has one too.", "Energies are from the valence-band top, and states are counted down to −12 eV. A shell may have gaps between its marks, so its centre is a mean and needn't be a level. Weight in a distant band can pull a mark far out, and the centre too.", "The shares of the highest filled and the lowest empty state are means over any states that are degenerate with them. Those within 0.3 eV can differ, since a flatter band nearby can outweigh that state.", "The rest of the states lies in shells that aren't named, such as most elements' outer s, or in no orbital, as between the atoms.", "These states are calculated without spin–orbit coupling, which would split Br 4p."], "caution": "Some of these results are doubtful; see the notes after them.", "structure": {"cell": {"a": 3.971, "b": 14.714, "c": 6, "beta": 94.76}, "sites": [["C", "2e", 0.1248, 0.25, 0.2063], ["C", "4f", 0.2404, 0.1646, 0.1139], ["C", "4f", 0.4028, 0.1448, 0.928], ["C", "4f", 0.474, 0.7035, 0.2318], ["H", "4f", 0.3584, 0.671, 0.3687], ["H", "4f", 0.4435, 0.0731, 0.8976], ["O", "2e", 0.9406, 0.25, 0.3616], ["Br", "4f", 0.1247, 0.0626, 0.287]], "relaxed_in": "r²SCAN+rVV10", "starting_structure": "a measured one from the Crystallography Open Database"}, "values": {"filled_shells": {"C 2p": {"electrons_per_atom": 2.7, "centre_eV": -5.62, "lower_mark_eV": -10.4, "upper_mark_eV": -1.8}, "H 1s": {"electrons_per_atom": 0.7, "centre_eV": -5.99, "lower_mark_eV": -10.3, "upper_mark_eV": -3.8}, "O 2p": {"electrons_per_atom": 4.6, "centre_eV": -3.32, "lower_mark_eV": -6.6, "upper_mark_eV": -0.8}, "Br 4p": {"electrons_per_atom": 5.0, "centre_eV": -2.85, "lower_mark_eV": -6.0, "upper_mark_eV": -1.4}}, "shares_within_0.3_eV_of_the_valence_band_top_percent": {"C 2p": 60, "O 2p": 22, "Br 4p": 17, "the rest": 1}, "shares_within_0.3_eV_of_the_conduction_band_bottom_percent": {"C 2p": 89, "Br 4p": 8, "the rest": 3}, "shares_of_the_highest_filled_state_percent": {"C 2p": 58, "O 2p": 23, "Br 4p": 18, "the rest": 1}, "shares_of_the_lowest_empty_state_percent": {"C 2p": 89, "Br 4p": 8, "the rest": 3}}, "ground_state": {"method": "r²SCAN+rVV10", "program": "our DFT code", "energy_above_hull_meV_per_atom": 331, "magnetic_order": "none"}, "notes_on_the_results": {"notes": ["What a shell has below the lowest energy that is counted, as in the 2s bands of N, O and F, is left out, so its count can be short. That limit may run through a band here, so the marks and centres of C 2p and H 1s may depend on it.", "The remaining notes are on the crystal's structure and ground state.", "In our tests on crystals of molecules, so narrow a gap in r²SCAN+rVV10 was typically 25 to 40% narrower than HSE06's, which may itself be too narrow."]}, "run_times": {"this_property": ["Our DFT code, r²SCAN+rVV10 single point with density of states (28 atoms, 105 k-points, 560-point k-mesh for the density of states): 45 s on 16 vCPUs (AMD EPYC)."]}}